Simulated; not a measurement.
{"material": "amorphous SiO₂/largely crystalline HfO₂ with an oxide layer of 50% Bi and 50% Zr", "family": "dipole layers between amorphous silica and largely crystalline hafnia", "design": {"dopant": "Bi", "codopant": "Zr", "share": 50}, "added_cations_1e14_per_cm2": {"Bi": 3.63, "Zr": 3.63}, "method": "Learned potentials made this structure. NEP89 quenched the two films, and PET-MAD relaxed them, and then, with every mass set to 25 u, melted the middle of the stack at 5000 K, held it at 3200 K for 4.5 ps, cooled it to 1400 K in 9 ps and then to 100 K, and relaxed it. r²SCAN at 500 eV (PAW, Γ point, dipole correction) then relaxed it for up to 12 steps, towards 0.12 eV/Å. Atoms tagged 0 stayed where the potentials put them, and those tagged 2 moved as one body. The undoped stacks' and crystalline oxides' values were calculated beforehand in the DFT code, with the same PAW files. A threshold shift is the vacuum step of a blank, which is the same stack with a layer of HfO₂, less this stack's.", "check_against_measurements": "This method missed its check: for six elements, differences between mean shifts were 0.32 V off, where 0.25 was allowed and predicting no change gives 0.44. That supports a large change's direction, and not its size. The other quantities are unchecked. No measured shift was compared for Bi. No measured shift was compared for Zr.", "limits": "There is no silicon channel, gate metal or fixed charge, and the layer was put at the interface by hand. The potentials have no explicit long-range electrostatics. PET-MAD's energies favour large dipoles more than r²SCAN's do, so it probably exaggerates differences between layers. The slab's free faces can set its gap. The melt's height is fixed by an assumed volume for each oxide, which the added thickness mostly repeats.", "note": "This is one small glass. Its step scatters from glass to glass by 0.6 to 1.2 V, depending on the layer, so only the mean of many is a prediction. A state's shares are as the DFT code divides it among the atoms, and another division would give other shares.", "zero_of_the_shifts": "The blank only adds HfO₂ to HfO₂, which should shift nothing, yet its vacuum step lies 0.26 ± 0.05 V from that of the stack with no layer, for an unknown cause. So the zero of these shifts is unsure by about that much, and those from the blank were mostly more negative than the measured ones.", "threshold_shift_of_all_cells_V": {"mean": -0.333, "standard_error": 0.068, "cells": 127, "mean_from_the_stack_with_no_layer": -0.069}, "r2SCAN": {"vacuum_step_hafnia_less_silica_eV": -0.75, "slab_gap_eV": 3.967, "highest_filled_state_shares": {"Si": 0.0, "O": 0.95, "Hf": 0.04, "Zr": 0.0, "Bi": 0.0}, "lowest_empty_state_shares": {"Si": 0.02, "O": 0.44, "Hf": 0.03, "Zr": 0.03, "Bi": 0.48}, "threshold_shift_V": -0.876, "largest_force_left_eV_per_angstrom": 0.036, "dopants": {"Bi": {"effective_coordination_number": 3.55, "oxygen_bond_angstrom": 2.172, "share_of_its_oxygens_on_Si": 0.62, "share_of_its_oxygens_on_Hf": 0.46}, "Zr": {"effective_coordination_number": 5.14, "oxygen_bond_angstrom": 2.062, "share_of_its_oxygens_on_Si": 0.26, "share_of_its_oxygens_on_Hf": 0.68}}, "Si_O_Si_bridges": 41, "oxygens_on_one_Si": 14, "O_O_bonds": 0}, "structure_from_the_learned_potentials": {"cell_angstrom": [10.5, 10.5, 29.0], "elements": "Si Si O O Si O O Si O Si Si Si O O O O Si Si O O O O Si O O O O O Si O Si O O O O O Si O Si O Si O O O O O O O O O Si O Si Si Si Si O Si O O O O O Si Si O O O O O O Si O O O O O O Hf O O O O O Hf O O Hf O Hf O O Hf O O O Hf Hf O Hf Hf O O Hf O O O O Hf Hf O Hf Hf Hf O O O O Hf O O O O O O O Hf O Hf Hf O O Hf O O O O Hf Hf Hf O Hf O O Zr O O O O O O O O O O Zr O O O Zr Zr Bi Bi O Bi Bi", "tags": "1001111011100101110100101010010110101001110001111110100011100001001110101122122121122222211111211212222112122221212111122211111121222121212111221111111111111111111111", "positions_angstrom": [[7.982, 5.01, 11.497], [10.06, 7.42, 6.151], [2.42, 7.739, 7.29], [3.6, 7.91, 9.571], [0.827, 3.707, 14.931], [10.281, 3.311, 8.756], [3.555, 5.671, 12.565], [6.4, 3.985, 6.698], [5.104, 9.785, 10.222], [3.575, 2.505, 10.697], [7.464, 0.11, 12.517], [7.18, 6.887, 5.845], [9.618, 8.591, 7.203], [5.004, 1.784, 10.556], [2.889, 2.609, 8.214], [0.808, 9.802, 9.999], [2.383, 4.564, 12.4], [8.914, 4.226, 8.916], [6.654, 5.325, 5.755], [1.4, 4.852, 11.102], [2.307, 5.9, 5.494], [6.117, 7.909, 5.114], [4.424, 6.847, 13.289], [0.992, 3.598, 6.688], [3.924, 3.945, 9.92], [8.722, 7.001, 5.286], [0.772, 7.333, 10.748], [6.251, 1.048, 8.262], [8.091, 9.01, 7.568], [7.166, 6.326, 10.961], [3.432, 8.661, 8.14], [2.416, 1.381, 10.263], [0.087, 2.534, 18.247], [0.709, 1.144, 8.135], [8.18, 3.886, 10.325], [4.889, 4.062, 7.267], [0.155, 5.824, 10.747], [2.571, 5.163, 7.968], [4.986, 8.916, 5.74], [2.716, 9.174, 11.603], [1.716, 0.35, 9.162], [0.266, 9.058, 12.572], [0.806, 8.001, 5.247], [0.138, 6.085, 6.912], [6.625, 2.439, 6.117], [0.724, 4.637, 16.318], [7.202, 0.565, 10.97], [9.492, 5.662, 11.894], [4.931, 2.184, 15.003], [9.74, 5.663, 9.37], [4.11, 8.697, 10.899], [2.778, 10.134, 8.133], [1.162, 8.837, 11.266], [1.266, 2.675, 8.023], [3.678, 4.028, 8.334], [6.469, 0.862, 6.637], [4.815, 7.882, 12.09], [5.708, 0.767, 15.03], [7.356, 4.251, 12.742], [7.447, 4.266, 7.897], [7.717, 10.283, 6.581], [4.834, 8.659, 7.346], [3.55, 8.438, 5.053], [5.962, 0.65, 9.892], [1.484, 5.181, 6.743], [7.299, 7.582, 7.331], [3.051, 3.092, 12.127], [7.802, 9.307, 9.121], [7.686, 9.638, 18.349], [5.354, 0.035, 5.712], [6.724, 0.785, 16.283], [2.321, 7.546, 5.675], [2.534, 7.864, 20.331], [3.54, 4.609, 16.218], [3.642, 4.429, 23.896], [6.088, 7.923, 23.944], [7.776, 2.623, 18.273], [6.408, 6.171, 22.132], [7.524, 0.923, 22.412], [2.204, 6.155, 18.464], [3.687, 6.168, 21.935], [9.152, 8.727, 14.973], [1.755, 8.193, 16.576], [8.941, 9.671, 21.935], [7.525, 4.422, 22.418], [8.895, 7.923, 23.892], [3.641, 0.924, 23.887], [2.276, 7.92, 22.413], [6.083, 0.919, 23.936], [1.225, 4.361, 18.412], [4.754, 6.676, 17.94], [7.805, 0.942, 20.197], [9.135, 9.705, 19.814], [10.177, 6.694, 17.844], [8.889, 0.925, 23.888], [4.652, 10.039, 15.144], [1.192, 7.988, 18.663], [10.189, 6.171, 23.521], [10.259, 7.904, 20.098], [2.276, 4.422, 22.418], [4.941, 9.669, 23.515], [6.406, 2.673, 22.129], [1.161, 9.672, 22.133], [7.473, 7.635, 14.611], [10.258, 4.568, 19.735], [6.087, 4.418, 23.947], [9.864, 3.198, 14.526], [8.935, 2.676, 21.935], [4.938, 6.17, 23.523], [2.273, 0.923, 22.416], [3.686, 2.679, 21.937], [9.017, 6.248, 19.776], [7.528, 7.921, 22.417], [3.945, 2.686, 19.797], [1.157, 6.17, 22.126], [5.868, 6.393, 13.958], [8.527, 5.998, 14.909], [7.755, 7.945, 20.249], [9.177, 2.632, 19.797], [8.893, 4.429, 23.893], [3.689, 9.669, 21.931], [1.156, 2.672, 22.126], [10.332, 0.917, 20.149], [2.582, 9.55, 18.573], [2.534, 4.372, 20.255], [7.811, 4.369, 20.255], [1.271, 0.898, 18.628], [7.488, 6.162, 18.436], [10.188, 9.67, 23.522], [3.767, 6.202, 19.785], [0.838, 7.919, 23.943], [0.832, 0.923, 23.945], [4.938, 2.672, 23.522], [2.57, 2.788, 18.269], [0.836, 4.419, 23.943], [5.12, 0.904, 19.915], [3.645, 7.922, 23.886], [4.05, 9.662, 19.909], [10.187, 2.672, 23.52], [6.465, 7.96, 18.454], [2.565, 1.009, 20.24], [6.546, 0.889, 18.324], [6.412, 9.67, 22.124], [8.935, 6.173, 21.935], [3.429, 9.421, 16.583], [6.386, 0.661, 13.557], [6.325, 4.735, 16.467], [2.608, 0.685, 16.77], [6.485, 7.737, 16.278], [0.06, 9.76, 18.28], [7.439, 8.935, 12.647], [3.703, 7.296, 14.68], [5.101, 7.927, 20.03], [1.852, 2.52, 15.178], [1.452, 4.652, 13.728], [6.567, 4.269, 18.427], [8.912, 0.658, 12.957], [5.029, 4.5, 19.755], [5.077, 9.622, 17.989], [3.526, 2.632, 16.292], [4.865, 6.051, 16.033], [8.364, 8.059, 10.778], [0.177, 6.789, 15.771], [5.142, 2.555, 18.007], [10.302, 10.317, 14.2], [7.854, 3.904, 14.726]]}, "structure_after_r2SCAN": {"cell_angstrom": [10.5, 10.5, 29.0], "elements": "Si Si O O Si O O Si O Si Si Si O O O O Si Si O O O O Si O O O O O Si O Si O O O O O Si O Si O Si O O O O O O O O O Si O Si Si Si Si O Si O O O O O Si Si O O O O O O Si O O O O O O Hf O O O O O Hf O O Hf O Hf O O Hf O O O Hf Hf O Hf Hf O O Hf O O O O Hf Hf O Hf Hf Hf O O O O Hf O O O O O O O Hf O Hf Hf O O Hf O O O O Hf Hf Hf O Hf O O Zr O O O O O O O O O O Zr O O O Zr Zr Bi Bi O Bi Bi", "tags": "1001111011100101110100101010010110101001110001111110100011100001001110101122122121122222211111211212222112122221212111122211111121222121212111221111111111111111111111", "positions_angstrom": [[7.945, 4.99, 11.451], [10.06, 7.42, 6.151], [2.42, 7.739, 7.29], [3.594, 7.907, 9.556], [0.719, 3.739, 14.634], [10.274, 3.313, 8.732], [3.482, 5.761, 12.324], [6.4, 3.985, 6.698], [5.07, 9.835, 10.153], [3.58, 2.51, 10.684], [7.471, 0.118, 12.396], [7.18, 6.887, 5.845], [9.618, 8.591, 7.203], [5.013, 1.806, 10.557], [2.889, 2.609, 8.214], [0.803, 9.79, 9.987], [2.343, 4.615, 12.23], [8.901, 4.216, 8.895], [6.654, 5.325, 5.755], [1.366, 4.823, 10.917], [2.307, 5.9, 5.494], [6.117, 7.909, 5.114], [4.354, 6.884, 13.107], [0.992, 3.598, 6.688], [3.946, 3.951, 9.906], [8.722, 7.001, 5.286], [0.752, 7.326, 10.754], [6.251, 1.048, 8.262], [8.091, 9.01, 7.568], [7.152, 6.317, 10.907], [3.432, 8.661, 8.14], [2.424, 1.374, 10.255], [-0.084, 2.584, 17.919], [0.709, 1.144, 8.135], [8.177, 3.859, 10.296], [4.889, 4.062, 7.267], [0.12, 5.822, 10.68], [2.571, 5.163, 7.968], [4.986, 8.916, 5.74], [2.712, 9.177, 11.578], [1.711, 0.346, 9.162], [0.282, 9.073, 12.58], [0.806, 8.001, 5.247], [0.138, 6.085, 6.912], [6.625, 2.439, 6.117], [0.574, 4.621, 16.034], [7.248, 0.597, 10.857], [9.466, 5.634, 11.833], [4.814, 2.238, 14.704], [9.688, 5.677, 9.313], [4.102, 8.747, 10.847], [2.778, 10.134, 8.133], [1.155, 8.834, 11.264], [1.266, 2.675, 8.023], [3.678, 4.028, 8.334], [6.469, 0.862, 6.637], [4.862, 7.943, 11.992], [5.562, 0.808, 14.743], [7.241, 4.245, 12.658], [7.447, 4.266, 7.897], [7.717, 10.283, 6.581], [4.834, 8.659, 7.346], [3.55, 8.438, 5.053], [5.958, 0.681, 9.867], [1.484, 5.181, 6.743], [7.299, 7.582, 7.331], [3.018, 3.134, 12.077], [7.788, 9.294, 9.11], [7.51, 9.693, 18.038], [5.354, 0.035, 5.712], [6.577, 0.815, 15.992], [2.321, 7.546, 5.675], [2.349, 7.912, 19.984], [3.377, 4.623, 15.916], [3.466, 4.482, 23.556], [5.911, 7.976, 23.603], [7.603, 2.69, 17.938], [6.231, 6.224, 21.791], [7.348, 0.976, 22.071], [2.055, 6.211, 18.103], [3.51, 6.221, 21.595], [9.067, 8.655, 14.84], [1.541, 8.298, 16.208], [8.765, 9.724, 21.594], [7.349, 4.475, 22.077], [8.719, 7.976, 23.552], [3.465, 0.977, 23.546], [2.1, 7.973, 22.073], [5.906, 0.972, 23.596], [1.064, 4.409, 18.098], [4.634, 6.655, 17.676], [7.634, 1.006, 19.857], [8.967, 9.759, 19.478], [10.029, 6.715, 17.496], [8.713, 0.978, 23.548], [4.477, 10.107, 14.821], [1.011, 8.033, 18.309], [10.013, 6.224, 23.18], [10.09, 7.963, 19.748], [2.1, 4.475, 22.077], [4.764, 9.722, 23.175], [6.23, 2.726, 21.789], [0.985, 9.725, 21.793], [7.363, 7.614, 14.413], [10.082, 4.619, 19.403], [5.91, 4.471, 23.607], [9.776, 3.266, 14.156], [8.758, 2.729, 21.595], [4.762, 6.223, 23.183], [2.096, 0.976, 22.076], [3.509, 2.732, 21.597], [8.864, 6.3, 19.439], [7.351, 7.974, 22.077], [3.766, 2.724, 19.47], [0.981, 6.224, 21.786], [5.754, 6.362, 13.786], [8.402, 5.98, 14.722], [7.59, 8.0, 19.917], [9.007, 2.691, 19.458], [8.717, 4.482, 23.553], [3.513, 9.722, 21.591], [0.98, 2.725, 21.786], [10.162, 0.969, 19.813], [2.401, 9.589, 18.228], [2.345, 4.422, 19.91], [7.637, 4.414, 19.923], [1.094, 0.945, 18.298], [7.332, 6.212, 18.125], [10.012, 9.724, 23.182], [3.589, 6.252, 19.466], [0.661, 7.972, 23.603], [0.656, 0.976, 23.604], [4.762, 2.725, 23.182], [2.397, 2.823, 17.938], [0.66, 4.472, 23.603], [4.943, 0.946, 19.597], [3.469, 7.975, 23.545], [3.862, 9.707, 19.573], [10.011, 2.725, 23.18], [6.301, 8.012, 18.164], [2.389, 1.049, 19.9], [6.376, 0.946, 18.026], [6.236, 9.723, 21.783], [8.759, 6.226, 21.594], [3.266, 9.449, 16.247], [6.294, 0.668, 13.308], [6.184, 4.748, 16.179], [2.45, 0.721, 16.434], [6.33, 7.78, 16.023], [-0.12, 9.82, 17.932], [7.437, 8.94, 12.496], [3.594, 7.353, 14.468], [4.921, 7.982, 19.725], [1.732, 2.53, 14.818], [1.392, 4.767, 13.527], [6.386, 4.328, 18.153], [8.885, 0.648, 12.931], [4.844, 4.531, 19.47], [4.899, 9.658, 17.667], [3.376, 2.643, 15.982], [4.716, 6.045, 15.779], [8.376, 8.018, 10.709], [0.049, 6.784, 15.41], [4.972, 2.599, 17.699], [10.244, 10.3, 14.215], [7.771, 3.839, 14.609]]}, "run_times": ["melt and quench of 2 cells with the learned potential PET-MAD, 64 runs (166 atoms): 2,964 to 5,564 s each on 4 vCPUs (AMD EPYC).", "r²SCAN relaxation, 128 runs (166 atoms): 110 to 725 s each on 16 vCPUs (AMD EPYC, Intel Xeon).", "HSE06 single point, 4 runs (166 atoms): 494 to 808 s each on 16 vCPUs (AMD EPYC, Intel Xeon)."]}